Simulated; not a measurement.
{"formula": "Pd6BP", "space_group": "P-31c", "property": "relaxed structure and formation energy", "method": {"name": "r²SCAN", "program": "dft", "known_error": "On alloys and other crystals with few anions or none in our tests, it missed measured formation enthalpies by 0.05 eV per atom and volumes by 1.5% on average. Its competing phases and elements may have used any of our builds. Put on one zero, their energies agreed within 0.13 meV per atom in nine of ten, but about one magnetic run in fifty ended in another state."}, "notes": ["A learned potential took the relaxation's first steps, and DFT finished it. No distortion of lower symmetry was looked for, except any that an order of spins or orbitals brings, so the crystal may be unstable against one.", "The hull is built from a list of measured and predicted phases of these elements, in the same method. Most of those were relaxed by a learned potential and then loosely by DFT, which in a few left the potential's cell as it was.", "In our tests the cohesive energies of 22 transition metals missed by 0.4 eV per atom on average, and a compound carries its elements' errors in proportion.", "The states at the Fermi level are averaged over about 0.1 eV.", "Our list of phases has no other structure of this formula, so none was compared."], "values": {"formation_energy_eV_per_atom": -0.353, "energy_above_hull_meV_per_atom": 35, "cohesive_energy_eV_per_atom": 4.63, "band_gap_eV": 0.0, "states_at_fermi_level_per_eV_per_atom": 0.42, "unenhanced_sommerfeld_coefficient_mJ_per_K2_per_mol_of_atoms": 1.0, "density_g_per_cm3": 9.79, "volume_Å3_per_atom": 14.42, "magnetic_order": "none", "dimensions_of_bonding": 3, "is_polar": false, "nearest_neighbours_Å": {"Pd–B": 2.09, "Pd–P": 2.28}, "neighbours": {"Pd": "1 B at 2.09 Å, 1 P at 2.28 Å (B–Pd–P 125°) and 9 Pd at 2.82 to 3.08 Å", "B": "6 Pd at 2.09 Å [BPd₆ octahedron]", "P": "6 Pd at 2.28 Å [PPd₆ octahedron, angles 85 to 93°]"}, "lowest_mixture_of_other_formulas": [{"formula": "Pd3B", "space_group": "Pnma", "share_of_atoms": 0.5, "formation_energy_eV_per_atom": -0.266, "structure_is_from": "the Materials Project"}, {"formula": "Pd3P", "space_group": "Pnma", "share_of_atoms": 0.5, "formation_energy_eV_per_atom": -0.509, "structure_is_from": "the Materials Project"}], "energy_above_that_mixture_meV_per_atom": 35}, "structure": {"cell": {"a": 5.262, "c": 9.622}, "sites": [["Pd", "12i", 0.0356, 0.3462, 0.6206], ["B", "2b", 0, 0, 0], ["P", "2c", "1/3", "2/3", 0.25]], "relaxed_in": "r²SCAN", "before_relaxation": {"source": "a calculated one from the Alexandria database", "space_group": "P-31c", "cell": {"a": 5.296, "c": 9.753}, "sites": [["Pd", "12i", 0.0347, 0.3453, 0.6208], ["B", "2b", 0, 0, 0], ["P", "2c", "1/3", "2/3", 0.25]]}}, "notes_on_the_results": {"notes": ["The formation energy is relative to fcc Pd (ferromagnetic in r²SCAN, unlike the real metal; the moments lower that metal by about 10 meV per Pd atom), α-rhombohedral B and black P (measured enthalpies usually start from red P or else from white P, which lies higher).", "No lower state came from starting with parallel spins."]}, "run_times": {"relaxation_and_ground_state": ["The learned potential PET-MAD, first guess at the structure, which DFT may not use (16 atoms): 12 s on 4 vCPUs (Intel Xeon).", "r²SCAN single point, 2 runs (16 atoms): 16 s (196 k-points, light settings) and 17 s (48 k-points, spin-polarised) on 4 vCPUs (Intel Xeon).", "r²SCAN single point, 3 runs (16 atoms): from 7 s to 7 s (both of those: 196 k-points, spin-polarised, light settings) on 16 vCPUs (Intel Xeon), summing to 21 s.", "r²SCAN relaxation (16 atoms, 196 k-points, 6 steps): 14 s on 16 vCPUs (Intel Xeon).", "r²SCAN single point with band energies (16 atoms, 256 k-points, bands at 144 k-points): 20 s on 16 vCPUs (Intel Xeon).", "Together these used 18 vCPU-minutes."]}}